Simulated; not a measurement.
{"formula": "Be2Si2As3P", "space_group": "C2", "property": "point defect", "of": {"defect": "Si vacancy"}, "method": {"name": "r²SCAN supercell at one k-point, searched from several starting structures in PBEsol, corrected for its size, and set against HSE06's band edges", "program": "VASP 6.6.1, with our DFT code for the band edges and the permittivity, and pydefect 0.10.1 for the correction", "known_error": "This sort of defect wasn't checked systematically, but donors' levels deeper than 0.1 eV were 0.4 eV from measured ones on average, and anion vacancies' 0.6 eV; formation energies were 0.5 eV off for Schottky and Frenkel pairs, nearly all in halides, and a like calculation of neutral oxygen vacancies was 0.8 eV off."}, "notes": ["Charges from +2 to −4 were calculated, in a supercell of 48 atoms whose images lie 9.9 Å apart. There, at one mean-value k-point, away from Γ, VASP relaxed 56 defect structures with PBEsol, and then, with r²SCAN, the best at each charge that the defect held. A relaxation stops, often at its first step in the second functional, once it is predicted to gain under 4 meV more in the first or 8 meV in the second, and that gain is counted. One that runs out of steps may have up to 50 meV left. The size correction (after Kumagai and Oba) uses a static permittivity of 10.3 to 10.7 by axis.", "The remaining notes are on the crystal's structure and ground state.", "The gap in r²SCAN is typically 20 to 30% too narrow, by our tests."], "caution": "Some of these results are doubtful; see the notes after them.", "structure": {"cell": {"a": 11.766, "b": 5.283, "c": 5.275, "beta": 116.52}, "sites": [["Be", "4c", 0.1219, 0, 0.8638], ["Si", "4c", 0.1232, 0.5138, 0.379], ["As", "2a", 0, 0.2419, 0], ["As", "4c", 0.25, 0.2577, 0.7682], ["P", "2b", 0, 0.7697, 0.5]], "relaxed_in": "r²SCAN", "starting_structure": "a calculated one from the Open Quantum Materials Database"}, "values": {"host_band_gap_eV": 1.6, "stable_charges": [1, 0, -2], "further_charges_may_be_stable": true, "transition_levels": [{"charges": "+1/0", "above_valence_band_eV": 0.62, "below_conduction_band_eV": 0.98}, {"charges": "0/-2", "above_valence_band_eV": 1.42, "below_conduction_band_eV": 0.19}], "formation_energy_with_fermi_level_at_valence_band_top_eV": {"+1": 1.83, "0": 2.45, "-1": 3.93, "-2": 5.28, "-3": 6.95, "-4": 9.1}, "formation_energy_with_fermi_level_in_mid_gap_eV": 2.45, "growth_for_these_energies": {"favours_the_defect": "most", "chemical_potentials_from_elements_at_0_K_eV": {"Si": -0.47}, "in_equilibrium_with": ["solid BeSiAs₂ from the Materials Project", "solid BeAs₂ (structure by analogy)"]}, "opposite_growth": {"chemical_potentials_from_elements_at_0_K_eV": {"Si": 0.0}, "in_equilibrium_with": ["elemental Si"], "adds_to_formation_energy_eV": 0.47}, "unpaired_electrons": {"+1": 1, "0": 0, "-2": 2}, "capture_of_a_carrier": {"charge_before": 1, "captures": "electron", "zero_phonon_line_eV": 0.98, "relaxation_energy_eV": 0.31, "mean_phonon_energy_meV": 33, "huang_rhys_factor": 9.4, "classical_barrier_to_nonradiative_capture_eV": 0.37, "emission_peak_if_radiative_eV": 0.68, "emission_width_at_300_K_eV": 0.31}}, "ground_state": {"method": "r²SCAN", "program": "our DFT code", "energy_above_hull_meV_per_atom": 4, "magnetic_order": "none"}, "notes_on_the_results": {"notes": ["Aligned by the mean electrostatic potential, HSE06's valence-band top lies 0.26 eV below r²SCAN's, and its conduction-band bottom 0.09 eV above r²SCAN's, whose gap is 1.25 eV with the supercell's settings. Unless it is said below, a deep level stays put while those edges move, so its depth changes by that edge's shift.", "The level (0/−2) takes more than one electron at once, but there the charge −1 lies 0.06 eV higher, so near that a negative U isn't shown. It isn't clear whether one of its orbitals shifts with a band edge from r²SCAN to HSE06, which leaves its level (+2/+1) unsettled.", "At a charge of −2, with two unpaired electrons and 54% of the atoms' spin on two As and one P, its nearest P (at first 2.27 Å away) moves about 0.05 Å outwards, and its 3 nearest As (at first 2.35 Å away) move about 0.2 Å inwards. At a charge of 0, one As atom nearby moves 2.1 Å, into the empty site, and then has 1 P at 2.37 Å and 2 As at 2.49 Å. At a charge of +1, with one unpaired electron and 40% of the atoms' spin on one Si, one As atom nearby moves 2.0 Å, into the empty site, and then has 1 P at 2.38 Å and 2 As at 2.48 Å. At a charge of +2, one As atom nearby moves 2.0 Å, into the empty site, and then has 1 P at 2.39 Å and 2 As at 2.47 Å.", "These energies put the crystal 4 meV per atom above its competing phases of other formulas, which is within the functional's error, so it is taken as level with them, which narrows the chemical potentials' range or fixes them.", "At a charge of +1 the defect can capture an electron from the conduction-band bottom, which frees 0.98 eV. The atoms then move, by 2.4 amu^½ Å in mass-weighted distance, and give 0.31 eV to phonons, so the emission peaks at 0.68 eV. By the forces that set off that motion, the phonons' mean energy is 33 meV, and so the Huang–Rhys factor is 9.4. That makes the band 0.23 eV wide at half its height in the cold, and 0.31 eV at 300 K. The two states' parabolas cross 0.37 eV up, which is the classical barrier to capture without light. Any error in HSE06's gap passes into these energies. Stiff modes rule the phonons' mean energy, so the Huang–Rhys factor is a lower bound. In our tests in GaN, this method's emission peaks were 0.15 to 0.9 eV too low.", "At a charge of −2 or above, the vacancy's holes can bond the anions around it in many ways. So further starting structures brought those anions together, or moved one towards the empty site. The most promising new structures, if any, were also relaxed in r²SCAN, and count where it finds them clearly lower. A still lower one isn't ruled out. That near the conduction-band bottom, and at so high a charge, (0/−2) may not lie in the gap at all, given the error of the correction for the cell's size.", "The energy at a charge of +2 turns on whether one of its orbitals shifts with a band edge from r²SCAN to HSE06, so neither that nor its levels are settled. With the Fermi level at the conduction-band bottom, Be on Si's site and a distant vacancy of Be together cost 2.1 eV less, so there this vacancy may turn into such a pair. Whether a charge more positive than +1 is stable isn't known, since that turns on an energy that this method can't give.", "These numbers aren't settled, and are only for information. With the Fermi level at the valence-band top, the formation energy came out at 1.69 eV at a charge of +2. Counted from the valence-band top, the runs put the level (+2/+1) at 0.14 eV.", "The size correction reaches 3.9 eV, so the energy at a charge of −3 and −4 is less sure. Each charge's spin was chosen at a k-point that splits degenerate levels, and in PBEsol unless another came close there, so a higher one may be the true one. At a charge of 0, +1 and +2 it has in effect become As on Si's site beside a vacancy of As. No barrier to that change was calculated, so a plain vacancy may persist, with other levels. Only the nearest neighbours are listed, so longer bonds may be left out."]}, "run_times": {"this_property": ["Our DFT code, r²SCAN single point (8 atoms, 60 k-points): 9 s on 4 vCPUs (AMD EPYC).", "Our DFT code, HSE06 single point with band energies, 2 runs (8 atoms, 5×5×5 k-mesh, bands at 1 k-point): 63 to 67 s each on 16 vCPUs (AMD EPYC).", "Our DFT code, r²SCAN single point with band energies (8 atoms, 128 k-points, bands at 4 k-points): 13 s on 4 vCPUs (AMD EPYC).", "Our DFT code, r²SCAN DFPT Γ-point phonons, permittivity and Born charges with their ground state (8 atoms, 147 k-points, 9×9×9 k-mesh for the density and further k-points of its own for the field's response): 96 s on 16 vCPUs (AMD EPYC).", "pydefect, finite-size charge corrections, 53 runs: 2 to 3 s each on 4 vCPUs, summing to 1.9 min.", "Its runs, timed or not, include those on the perfect crystal, and any on an element, but not those behind its hull of competing phases."]}}